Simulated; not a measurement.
{"title": "Selective deposition: Ru(tmm)(CO)₃ [tricarbonyl(trimethylenemethane)ruthenium] on a layer of the inhibitor PhNMe₂ [N,N-dimethylaniline] on bare TiN(100)", "layer": {"each_molecule_binds_by": "PhNMe₂ → C₈H₁₀N* + ½ H₂", "molecules_in_the_full_cell": 4, "molecules_per_nm2": 2.2, "note": "The layer is taken as given here, whether or not it would form and last at a process's temperature."}, "notation": "A star marks what is bound to the surface, and an inhibitor's group is written as its formula in square brackets.", "series": [{"series": "Selective deposition: Ru(tmm)(CO)₃ [tricarbonyl(trimethylenemethane)ruthenium] on a layer of PhNMe₂ [N,N-dimethylaniline] on each surface", "what_changes": "the surface"}, {"series": "Selective deposition: each precursor on a layer of PhNMe₂ [N,N-dimethylaniline] on bare TiN(100)", "what_changes": "the precursor"}, {"series": "Selective deposition: Ru(tmm)(CO)₃ [tricarbonyl(trimethylenemethane)ruthenium] on a layer of each inhibitor on bare TiN(100)", "what_changes": "the inhibitor"}], "method": {"slab": "The slab was cut from the bulk crystal, with 4 atomic layers. The lowest 2 are held at the bulk's places. Its pattern was then repeated in a wider cell. Learned potentials proposed the layer's packing. For this record DFT relaxed all but the 80 held atoms of the slab's 236 (Ti₈₀C₃₂H₄₀N₈₄), in a periodic cell of 13.36 by 13.36 Å at 90° (1.78 nm²) that is 30 Å high. Those atoms and that height are the full layer's.", "dft": "Plane-wave PAW DFT, with a cutoff of 540 eV (around which the plane waves fade out), a 2×2 mesh of k-points shifted from Γ by 0.5 and 0.5 of a step, Gaussian smearing of 0.2 eV and a dipole correction. Each gas is one molecule in a box, at the same cutoff. Structures were converged on r²SCAN+rVV10's own forces, to 0.05 eV/Å, or at worst 0.1, unless a doubt says otherwise, by our optimiser, in which a learned potential only chooses the next point. Each energy is then a single point with a search for lower electronic states, magnetic ones included. The values in optB88-vdW and rev-vdW-DF2 are such single points on r²SCAN+rVV10's structures, and not those methods' own minima or saddles.", "search": "The structures were proposed by the potential PET-MAD (PET-MAD-S 1.6, learned from r²SCAN without spin), with D3(BJ) added. For binding, the whole precursor was dropped on the layer from up to 40 starts, and the lowest were briefly annealed with the layer. A reaction's own start counts as bound too, unless the potential's way in to it has a hump that would hinder it. A lower start behind such a hump is noted, or listed as a reaction if it binds by over 1.8 eV. Each search's energies count from the lowest, in DFT, of a few forms of the layer alone, among them any lower one that it had itself made. These reactions were searched, unless a note says otherwise: the sort that is fastest on the clean face and up to two others, at the roomiest places that the layer leaves, and the likeliest of a few sorts of attack on the inhibitor. For each, the precursor was lowered into the layer from up to 40 starts, held with its bonds half made, and annealed. The lowest structures were climbed to saddles, or scanned along those bonds. Where the top was low, the precursor was also drawn back out by stages, to look for a higher point on its way in. DFT then converged the best path's top and its products, but didn't follow the path between them. A saddle has a negative curvature in DFT along the reacting bonds, and may have soft unstable motions besides. Where none was reached, the top is a structure that springs held, without the springs' energy, which can lie above or below the true saddle. Where the way in has a top too, the values are for the one whose free energy at 500 K is estimated to be higher, and each rate takes whichever is higher by its own method and temperature. A second learned potential also annealed some of the best structures, and its structure is used where DFT found that clearly lower. A lower pose or path, or another reaction altogether, may exist.", "states": "All of these are r²SCAN+rVV10's, unless a key names another method. An atom's number is its place in the cell, and a bonded neighbour is any atom within about 1.3 times the sum of the covalent radii, which at a saddle can be a mere contact. Energies count from the surface before the step, with any arriving gas far away. Atoms' moments are Hirshfeld's. The dipole is the whole cell's, and is positive where its positive end is on top. The room above a site is the mean distance to the inhibitors' nearest heavy atom from points 1.5, 3 and 4.5 Å above it, each counted up to 6 Å. Positions are those of the precursor and the atoms that hold it, with the vacuum along +z.", "rates": "Rates are by transition-state theory, from each named method's energies on r²SCAN+rVV10's structures, with a value for each temperature. The spread is the range of the methods' logarithms. rev-vdW-DF2 and optB88-vdW are close kin, so their agreement shows little. Gases are ideal, with their translation, rigid rotation, symmetry number and spin. Estimated vibrations come from a rule of ours, which turns a gas's rigid motions into soft vibrations and is fitted to calculated ones, so their prefactors are only typical ones. On 919 calculated states, most of them outside that fit, it misses the free energy's thermal part by 12% on average (about 13-fold in a rate at 280 °C), and by far more with bulky ligands, so it's shifted to match a like calculated state where there is one. For a bulky precursor that is bonded or reacting on an insulator's layer, that shift instead comes from fits of ours to how tightly its structure is held, made on about 4,000 calculated states. With each face left out in turn, they miss those states' thermal part by 5% on average (about threefold in a rate at 250 °C). They're less sure in the most crowded states, and at a top that is no saddle. On a conductor's layer the same fits are used, and are less sure, since they were made on insulators. They're corrected there by half of their mean miss on the clean face, for that precursor or else for others. Every site is taken to cover 0.2 nm², to match the calculated one, to ignore its neighbours and to trap each molecule that strikes it while it's empty. Desorption follows from that by detailed balance. “At once” marks a constant over kT/h, about 10¹³ s⁻¹, where this theory fails and no spread is given. A reaction's rate is how fast an unreacted site is converted for good, if that were its only reaction. A product can fall back until its by-product leaves, or until a further step uses it up, which is assumed to take a second. Only the time that a site spends unreacted is counted, so a rate can exceed that step's. The rate includes the wait for a molecule, so it can't exceed the collisions, and methods that all reach that limit may still differ on the barrier. Tunnelling, other conformers and a weakly bound molecule's free gliding are left out, so the spread isn't the whole error. These are single steps on an ideal face, and not rates of growth."}, "known_errors": ["This method's transition states missed our check against measurements: r²SCAN+rVV10 put 18 of 19, mostly of small molecules on silicon and metals, lower against the gas than experiments do, and was off by 0.38 eV on average (76% of their mean size, or 3.7 decades in a rate at 250 °C), and rev-vdW-DF2 by 0.30 eV (59%). A second check judged r²SCAN+rVV10's mean errors by pass marks that we fixed beforehand. Its measurements are mostly of small molecules, and its desorptions mostly of weakly bound ones, near 200 K. The 55 free-energy barriers to desorption from metals were 22% off, mostly too high, which passes, but is no better than guessing one value for all (rev-vdW-DF2 was 30% off, mostly too low, and misses). Without Au and Ag r²SCAN+rVV10's error is 32%, which would miss. The 31 on bare oxides and graphite were 18% off, which passes (rev-vdW-DF2 was 29% off, and misses). The 20 prefactors of desorption were 1.5 decades off, mostly too high, which only just passes, but is no better than guessing one value for all. The 16 free-energy barriers to a first reaction on metals were 26% off, mostly too low, which misses (rev-vdW-DF2 was 26% off, mostly too low, and misses). The 14 free-energy barriers to a layer's decomposition on metals were 51% off, mostly too high, which misses, and is no better than guessing one value for all (rev-vdW-DF2 was 50% off, and misses). The worst was four times too high, in a perfect layer that left its fragments no free site, and 3 more layers gave no value. The 10 chances that a precursor reacts at a collision were 4.2 decades off, too high in 8, which misses, and is no better than guessing one value for all (rev-vdW-DF2 was 4.0 decades off, too high in 8, and misses). About half of those references are our estimates from the dose that saturates a face, whereas the calculation is for its best site. The 12 chances that H₂ or CH₄ reacts at a collision with a metal were 1.6 decades off, too high in 12, which passes (rev-vdW-DF2 was 1.0 decades off, too high in 10, and passes). The 43 full layers' densities were 27% off, which misses. On metals the outcome was right for 42 of 43 molecules that react on heating, and 18 of 27 that leave whole, which misses. Another 5 of its slowest cases hadn't ended. No rate was checked for a precursor of Mo, Ru or Hf, on a native oxide, or for any precursor on a layer.", "The layer is one packing in a small periodic cell, on an ideal slab, and a missing molecule repeats in every cell. A real layer has a range of gaps, and boundaries and dirt, and can spread aside to make room. A co-reactant can also change it, as by hydrolysing a silane's remaining ligands. So these numbers don't say whether a real film grows. No barrier in a layer has been checked against a measurement.", "Forty cases on layers were searched again, from another seed and with twice the effort. In r²SCAN+rVV10, 76 bound states moved by 0.06 eV on average (5% of the binding), and three were lower by 0.2 to 0.9 eV. 126 reactions' tops moved by 0.15 eV (13% of their mean distance from the gas's level): 12 were lower by 0.2 to 1.3 eV, and 14 higher by 0.2 to 1.0. So the fastest rate at 250 °C moved over a hundredfold on 17 of 75 faces. Both searches share their potentials and their rules for sites, and can miss the same path.", "Outside the rates, energies are electronic ones, extrapolated to no smearing, with no zero-point, thermal or entropy terms and no spin–orbit coupling. They hold for this slab and coverage, and the slab's size wasn't varied for this case.", "These are calculated steps on ideal slabs, and no forecast of whether or where a film grows, even where the methods agree. A rule that we built on such steps called 22 of 50 published cases of selective deposition rightly (44%), where always saying “no selectivity” gets 25."], "on_the_full_layer": {"the_layer_alone": {"room_above_the_roomiest_site_Å": 2.8, "work_function_eV": 2.99, "dipole_e_Å": -0.47}, "binding": {"doubts": ["Some of these results are doubtful; see the notes after them."], "value": {"quantity": "adsorption energy of the whole precursor, which is negative where it binds", "eV": {"r²SCAN+rVV10": -0.59, "optB88-vdW": -0.69, "rev-vdW-DF2": -0.49}, "agreement": "The slab's 3 methods with dispersion agree on the sign, and span 0.20 eV, or 34% of r²SCAN+rVV10's value."}, "held_by": "no bond or hydrogen bond, going by distances", "shortest_distances_Å": {"its H to an inhibitor's H": 2.21}, "height_of_its_Ru_above_the_undisturbed_layer's_highest_heavy_atom_Å": 2.5, "bader_charge_of_the_bound_molecule_e": -0.02, "notes": ["optB88-vdW's values are less sure, since the program warned of the bound precursor (density in vacuum).", "rev-vdW-DF2's values are less sure, since the program warned of the bound precursor (density in vacuum)."], "notes_on_the_results": {"doubts": ["The program warned of the electronic state or energy of the bound precursor (density in vacuum)."]}}, "reactions": [{"sort": "scission of its Ru–CO bond", "equation": "Ru(tmm)(CO)₃ → Ru(tmm)(CO)₂* + CO*"}], "not_searched": ["No attack on the inhibitor was searched, since none of the usual sorts suits it and this precursor.", "The clean face's reaction Ru(tmm)(CO)₃ → C₇H₅O₃Ru* + H*, by C–H scission, with the H going to the face's N wasn't searched here.", "The clean face's reaction Ru(tmm)(CO)₃ → RuC₇H₆O₃*, with new covalent bonds wasn't searched here."], "rates": {"celsius": [150, 250, 350], "gas_pressure_Pa": 10, "log10_collisions_with_a_site_per_second": [4.2, 4.2, 4.1], "the_whole_molecule": {"vibrations": "estimated", "entropy_of_adsorption_J_per_mol_K_at_250_C_and_1_bar": -184, "desorption": {"log10_prefactor_per_second_at_250_C": 17.6, "arrhenius_activation_energy_eV_at_250_C": {"r²SCAN+rVV10": 0.48, "optB88-vdW": 0.58}, "log10_rate_constant_per_second": {"r²SCAN+rVV10": [11.8, 12.9, "at once"], "rev-vdW-DF2": ["at once", "at once", "at once"], "optB88-vdW": [10.7, 12.0, 12.9]}}, "log10_share_of_sites_taken_if_it_did_not_react": {"r²SCAN+rVV10": [-7.6, -8.8, -9.5], "rev-vdW-DF2": [-8.8, -9.8, -10.4], "optB88-vdW": [-6.5, -7.8, -8.8], "spread": [2.3, 2.0, 1.6]}}, "reactions": [{"equation": "Ru(tmm)(CO)₃ → Ru(tmm)(CO)₂* + CO*"}]}}, "on_the_layer_with_one_molecule_missing": {"doubts": ["Some of these results are doubtful; see the notes after them."], "the_layer_alone": {"room_above_the_roomiest_site_Å": 4.4, "work_function_eV": 2.96, "dipole_e_Å": -0.42}, "binding": {"doubts": ["Some of these results are doubtful; see the notes after them."], "value": {"quantity": "adsorption energy of the whole precursor, which is negative where it binds", "eV": {"r²SCAN+rVV10": -1.05, "optB88-vdW": -1.13, "rev-vdW-DF2": -0.8}, "agreement": "The slab's 3 methods with dispersion agree on the sign, and span 0.33 eV, or 31% of r²SCAN+rVV10's value."}, "held_by": "bonding of its O to the face's Ti", "shortest_distances_Å": {"its O to the face's Ti": 2.4}, "height_of_its_Ru_above_the_undisturbed_layer's_highest_heavy_atom_Å": -0.6, "bader_charge_of_the_bound_molecule_e": -0.11, "notes": ["optB88-vdW's values are less sure, since the program warned of the bound precursor and the layer alone (density in vacuum).", "rev-vdW-DF2's values are less sure, since the program warned of the bound precursor and the layer alone (density in vacuum)."], "notes_on_the_results": {"doubts": ["The program warned of the electronic state or energy of the bound precursor (density in vacuum)."]}}, "reactions": [{"sort": "scission of its Ru–CO bond", "equation": "Ru(tmm)(CO)₃ → Ru(tmm)(CO)₂* + CO*"}], "not_searched": ["No attack on the inhibitor was searched, since none of the usual sorts suits it and this precursor.", "The clean face's reaction Ru(tmm)(CO)₃ → C₇H₅O₃Ru* + H*, by C–H scission, with the H going to the face's N wasn't searched here.", "The clean face's reaction Ru(tmm)(CO)₃ → RuC₇H₆O₃*, with new covalent bonds wasn't searched here."], "rates": {"celsius": [150, 250, 350], "gas_pressure_Pa": 10, "log10_collisions_with_a_site_per_second": [4.2, 4.2, 4.1], "the_whole_molecule": {"vibrations": "estimated", "entropy_of_adsorption_J_per_mol_K_at_250_C_and_1_bar": -187, "desorption": {"log10_prefactor_per_second_at_250_C": 17.7, "arrhenius_activation_energy_eV_at_250_C": {"r²SCAN+rVV10": 0.98, "rev-vdW-DF2": 0.73, "optB88-vdW": 1.05}, "log10_rate_constant_per_second": {"r²SCAN+rVV10": [6.1, 8.3, 9.8], "rev-vdW-DF2": [9.0, 10.7, 11.8], "optB88-vdW": [5.2, 7.6, 9.2], "spread": [3.8, 3.1, 2.6]}}, "log10_share_of_sites_taken_if_it_did_not_react": {"r²SCAN+rVV10": [-1.9, -4.2, -5.7], "rev-vdW-DF2": [-4.8, -6.5, -7.7], "optB88-vdW": [-1.0, -3.4, -5.1], "spread": [3.8, 3.1, 2.6]}}, "reactions": [{"equation": "Ru(tmm)(CO)₃ → Ru(tmm)(CO)₂* + CO*"}]}, "notes_on_the_results": {"doubts": ["The program warned of the electronic state or energy of the layer alone (density in vacuum)."]}}, "run_times": ["annealing of the layer with the learned potential PET-MAD and D3(BJ), 2 runs (217 to 236 atoms): 535 to 556 s each on 16 vCPUs (AMD EPYC).", "search for the precursor's poses on the layer with the learned potential PET-MAD and D3(BJ), 2 runs (234 to 253 atoms): 1,113 to 1,858 s each on 16 vCPUs (AMD EPYC).", "search for the precursor's reaction in the layer with the learned potential PET-MAD and D3(BJ), 2 runs (234 to 253 atoms): 3,830 to 6,589 s each on 16 vCPUs (Intel Xeon).", "r²SCAN+rVV10 relaxation of a molecule in the DFT code, with the learned potential PET-MAD choosing the steps (17 atoms): 42 s on 8 vCPUs (AMD EPYC).", "r²SCAN+rVV10 single point of a molecule in the DFT code, with a search for lower electronic states (17 atoms): 45 s on 8 vCPUs (AMD EPYC).", "r²SCAN+rVV10 relaxation, with the learned potential PET-MAD choosing the steps, 4 runs (253 atoms): 148 to 508 s each on 32 vCPUs (AMD EPYC, Intel Xeon).", "anneals by molecular dynamics, and relaxations with a learned potential, and not DFT, 6 runs (234 to 253 atoms): 157 to 205 s each on one shared H100.", "r²SCAN+rVV10 relaxation, with the learned potential PET-MAD choosing the steps, 8 runs (217 to 236 atoms): 99 to 1,738 s each on 16 vCPUs (AMD EPYC, Intel Xeon).", "r²SCAN+rVV10 single point, with a search for lower electronic states, 4 runs (217 to 236 atoms): 1,105 to 1,354 s each on 16 vCPUs (AMD EPYC, Intel Xeon).", "r²SCAN+rVV10 single point, with a search for lower electronic states, 4 runs (234 to 253 atoms): 570 to 2,539 s each on 32 vCPUs (AMD EPYC, Intel Xeon).", "r²SCAN+rVV10 search for a saddle in the DFT code, with the learned potential PET-MAD choosing the steps (253 atoms): 833 s on 32 vCPUs (AMD EPYC).", "rev-vdW-DF2 single point, with a search for lower electronic states, 5 runs (217 to 236 atoms): 416 to 1,504 s each on 16 vCPUs (AMD EPYC, Intel Xeon).", "optB88-vdW single point, with a search for lower electronic states, 5 runs (217 to 236 atoms): 469 to 850 s each on 16 vCPUs (AMD EPYC, Intel Xeon).", "rev-vdW-DF2 single point of a molecule in the DFT code, with a search for lower electronic states (17 atoms): 36 s on 8 vCPUs (AMD EPYC).", "optB88-vdW single point of a molecule in the DFT code, with a search for lower electronic states (17 atoms): 38 s on 8 vCPUs (AMD EPYC).", "rev-vdW-DF2 single point, with a search for lower electronic states, 3 runs (253 atoms): 270 to 527 s each on 32 vCPUs (AMD EPYC, Intel Xeon).", "optB88-vdW single point, with a search for lower electronic states, 3 runs (253 atoms): 253 to 1,164 s each on 32 vCPUs (AMD EPYC, Intel Xeon).", "r²SCAN+rVV10 search for a saddle in the DFT code, with the learned potential PET-MAD choosing the steps (234 atoms): 756 s on 16 vCPUs (AMD EPYC).", "a run of the DFT code that needed more memory (234 atoms): 1,798 s on 16 vCPUs (Intel Xeon)."]}